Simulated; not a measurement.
{"formula": "La2SnBi6", "space_group": "C2/m", "property": "Bader charges", "method": {"name": "r²SCAN+rVV10, with Bader's analysis of the density", "program": "our DFT code", "known_error": "In our tests on over 100 crystals, our DFT code's and VASP's mean charges of an element differed by 0.01 e in the median, and by about 0.3 e at most, in perchlorates, where our DFT code's match a calculation with all the electrons."}, "notes": ["Sites are numbered by element in the order of the structure's list, and are given only where an element's atoms differ by 0.05 e or more.", "A Bader charge is not an oxidation state: in a salt it's usually smaller, and in an alloy it also counts how the atoms share the space.", "Our own script averages the atoms' charges, and gives any maximum of the density on a bond between two like atoms of a non-metal or metalloid to those atoms.", "Electrons between the atoms, as in an electride, count as an atom's unless the density has a maximum there.", "The values leave out spin–orbit coupling."], "structure": {"cell": {"a": 17.052, "b": 4.568, "c": 8.375, "beta": 118.27}, "sites": [["La", "4i", 0.4406, 0, 0.6751], ["Sn", "2a", 0, 0, 0], ["Bi", "4i", 0.0919, 0, 0.6599], ["Bi", "4i", 0.2147, 0, 0.3251], ["Bi", "4i", 0.338, 0, 0.9632]], "relaxed_in": "r²SCAN+rVV10", "starting_structure": "a calculated one from the Alexandria database"}, "values": {"mean_charges_e": {"La": 1.37, "Sn": -0.39, "Bi": -0.39}, "charges_of_unlike_sites_e": {"Bi1": -0.62, "Bi2": -0.41, "Bi3": -0.15}, "mean_basin_volumes_Å3": {"La": 24.2, "Sn": 29.4, "Bi": 34.9}}, "ground_state": {"method": "r²SCAN+rVV10", "program": "our DFT code", "energy_above_hull_meV_per_atom": 81, "magnetic_order": "none"}, "run_times": {"this_property": ["Our DFT code, r²SCAN+rVV10 single point with Bader charges (9 atoms, 324 k-points): 20 s on 16 vCPUs (AMD EPYC)."]}}